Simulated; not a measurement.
{"formula": "C15H12N2O2", "space_group": "P2_1", "property": "band gap", "method": {"name": "HSE06, without phonons or spin–orbit coupling, but for the values that name the coupling", "program": "dft", "known_error": ""}, "notes": ["Coordinates of k are in the reciprocal axes of the conventional cell."], "values": {"band_gap_eV": 3.53, "gap_type": "indirect", "valence_top_at": "Γ", "conduction_bottom_at": "zone-boundary point k = (0.5, 0, 0)", "least_direct_gap_eV": 3.66, "least_direct_gap_at": "zone-boundary point k = (0, 0, 0.5)", "band_gap_with_spin_orbit_eV": 3.53}, "structure": {"cell": {"a": 3.726, "b": 14.109, "c": 10.9, "beta": 96.38}, "sites": [["C", "2a", 0.0249, 0, 0.0039], ["C", "2a", 0.0587, 0.1931, 0.6419], ["C", "2a", 0.0618, 0.2809, 0.585], ["C", "2a", 0.0682, 0.0877, 0.9467], ["C", "2a", 0.098, 0.9166, 0.9464], ["C", "2a", 0.18, 0.0931, 0.8307], ["C", "2a", 0.2043, 0.183, 0.765], ["C", "2a", 0.2117, 0.359, 0.6493], ["C", "2a", 0.2251, 0.9214, 0.8305], ["C", "2a", 0.3545, 0.2618, 0.8295], ["C", "2a", 0.3605, 0.3492, 0.7713], ["C", "2a", 0.3455, 0.8556, 0.7472], ["C", "2a", 0.3738, 0.7544, 0.7633], ["C", "2a", 0.4495, 0.1121, 0.3258], ["C", "2a", 0.4447, 0.9109, 0.6494], ["H", "2a", -0.0017, 0.6523, 0.0078], ["H", "2a", 0.055, 0.7876, 0.51], ["H", "2a", 0.0757, 0.4987, 0.9066], ["H", "2a", 0.0658, 0.6328, 0.4072], ["H", "2a", 0.0599, 0.8479, 0.987], ["H", "2a", 0.2122, 0.4276, 0.6041], ["H", "2a", 0.2547, 0.0938, 0.2471], ["H", "2a", 0.2931, 0.5783, 0.6854], ["H", "2a", 0.3552, 0.0904, 0.4126], ["H", "2a", 0.4699, 0.2534, 0.9248], ["H", "2a", 0.4858, 0.4092, 0.8213], ["H", "2a", 0.4457, 0.3861, 0.4323], ["O", "2a", 0.2889, 0.7096, 0.8515], ["O", "2a", 0.4915, 0.2128, 0.3338], ["N", "2a", 0.2599, 0.0094, 0.776], ["N", "2a", 0.3946, 0.0029, 0.6648]], "relaxed_in": "r²SCAN+rVV10", "starting_structure": "a measured one from the Crystallography Open Database"}, "ground_state": {"method": "r²SCAN+rVV10", "program": "dft", "energy_above_hull_meV_per_atom": 225, "band_gap_eV": 2.89, "magnetic_order": "none"}, "notes_on_the_results": {"notes": ["Spin–orbit coupling doesn't change the gap in r²SCAN on this structure, and so is taken not to change HSE06's.", "The remaining notes are on the crystal's structure and ground state.", "Its volume ends 6% smaller than in the measured structure from which it began. The calculation leaves out thermal and zero-point expansion."]}, "run_times": {"this_property": ["HSE06 single point with band energies (62 atoms, 20 k-points, bands at 6 k-points): 30 s on 32 vCPUs (AMD EPYC).", "r²SCAN single point, 2 runs (62 atoms): 10 s (20 k-points) and 25 s (80 k-points) on 16 vCPUs (AMD EPYC).", "r²SCAN single point with band energies, 2 runs (62 atoms, 20 k-points): 19 s (bands at 25 k-points) and 23 s (bands at 55 k-points) on 16 vCPUs (AMD EPYC).", "r²SCAN+SOC single point with band energies (62 atoms, 20 k-points, with a search for the band edges over many further k-points): 2.4 min on 16 vCPUs (AMD EPYC).", "Together these used 74 vCPU-minutes.", "Of these, the runs added for a study of the band edges with spin–orbit coupling (methods run: r²SCAN, r²SCAN+SOC) used 58 vCPU-minutes.", "A calculation may also rest on runs that weren't added for it."]}}